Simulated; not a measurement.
{"formula": "C24H22Cl6N6O4Zn", "space_group": "C2", "property": "orbital make-up of the electronic states", "method": {"name": "r²SCAN+rVV10, with Löwdin's projections of the states", "program": "our DFT code", "known_error": "In our tests on 61 crystals, our DFT code and VASP agreed within 0.05 eV on a centre and 1 point on a share nine times in ten, but another choice of orbitals often changes a share by 10 to 60% of itself, and typically moves a centre by 0.1 eV, or by 0.3 for an early metal's d and 0.7 for a metal's p."}, "notes": ["Our DFT code projects the states on free atoms' orbitals, made orthogonal by Löwdin's method, and our own script averages over energy, so counts and shares are approximate.", "A shell's centre is the mean energy of the middle 80% of its filled states, over all its element's atoms, and its marks are the means around their 10% and 90% points. Its count includes its share of the bonds, so a formally empty shell has one too.", "What a shell has below the lowest energy that is counted, as in the 2s bands of N, O and F, is left out, so its count can be short.", "In our tests against measurement (in arXiv:1505.05245 and arXiv:2007.11150), r²SCAN put the d states of Zn and Cd 1.6 to 3.2 eV too high.", "Energies are from the valence-band top, and states are counted down to −12 eV, or −17 for Zn 3d. A shell may have gaps between its marks, so its centre is a mean and needn't be a level. Weight in a distant band can pull a mark far out, and the centre too.", "The shares of the highest filled and the lowest empty state are means over any states that are degenerate with them. Those within 0.3 eV can differ, since a flatter band nearby can outweigh that state.", "The rest of the states lies in shells that aren't named, such as most elements' outer s, or in no orbital, as between the atoms. Most metals' empty p shells aren't projected on, so their neighbours' counts and shares take in part of that weight.", "The remaining notes are on the crystal's structure and ground state.", "In a crystal of molecules, the gap in r²SCAN+rVV10 was typically 35 to 45% narrower than by G₀W₀ in our tests."], "structure": {"cell": {"a": 16.583, "b": 5.418, "c": 16.258, "beta": 105.28}, "sites": [["Zn", "2a", 0, 0.0062, 0], ["C", "4c", 0.0441, 0.4771, 0.709], ["C", "4c", 0.0857, 0.7276, 0.7125], ["C", "4c", 0.1261, 0.4311, 0.0039], ["C", "4c", 0.133, 0.1432, 0.9174], ["C", "4c", 0.1371, 0.0324, 0.3481], ["C", "4c", 0.1567, 0.8424, 0.4069], ["C", "4c", 0.1876, 0.4488, 0.7652], ["C", "4c", 0.1877, 0.0725, 0.2935], ["C", "4c", 0.2262, 0.6941, 0.4133], ["C", "4c", 0.224, 0.2398, 0.6414], ["C", "4c", 0.2358, 0.3398, 0.8514], ["C", "4c", 0.2415, 0.4276, 0.7023], ["O", "4c", 0.1133, 0.3097, 0.7349], ["O", "4c", 0.1626, 0.6921, 0.7764], ["N", "4c", 0.0946, 0.2042, 0.9769], ["N", "4c", 0.1806, 0.5121, 0.9645], ["N", "4c", 0.184, 0.3261, 0.9097], ["H", "4c", 0.0055, 0.4643, 0.7539], ["H", "4c", 0.0079, 0.4289, 0.6446], ["H", "4c", 0.0516, 0.8758, 0.7334], ["H", "4c", 0.0829, 0.1473, 0.3437], ["H", "4c", 0.0982, 0.7754, 0.6515], ["H", "4c", 0.1064, 0.5366, 0.0515], ["H", "4c", 0.1264, -0.0277, 0.8822], ["H", "4c", 0.1699, 0.1247, 0.638], ["H", "4c", 0.2089, 0.9496, 0.12], ["H", "4c", 0.2404, 0.5458, 0.4594], ["H", "4c", 0.2454, 0.6529, 0.1599], ["Cl", "4c", 0.0345, 0.7923, 0.1237], ["Cl", "4c", 0.0933, 0.7937, 0.4754], ["Cl", "4c", 0.1567, 0.3086, 0.2204]], "relaxed_in": "r²SCAN+rVV10", "starting_structure": "a measured one from the Crystallography Open Database"}, "values": {"filled_shells": {"Zn 3d": {"electrons_per_atom": 10.0, "centre_eV": -4.47, "lower_mark_eV": -5.1, "upper_mark_eV": -2.7}, "C 2p": {"electrons_per_atom": 2.7, "centre_eV": -4.82, "lower_mark_eV": -9.2, "upper_mark_eV": -0.7}, "O 2p": {"electrons_per_atom": 4.5, "centre_eV": -3.43, "lower_mark_eV": -8.7, "upper_mark_eV": -0.4}, "N 2p": {"electrons_per_atom": 3.4, "centre_eV": -4.23, "lower_mark_eV": -9.9, "upper_mark_eV": -0.8}, "H 1s": {"electrons_per_atom": 0.7, "centre_eV": -5.42, "lower_mark_eV": -9.6, "upper_mark_eV": -2.2}, "Cl 3p": {"electrons_per_atom": 5.3, "centre_eV": -1.93, "lower_mark_eV": -5.4, "upper_mark_eV": -0.2}}, "shares_within_0.3_eV_of_the_valence_band_top_percent": {"Cl 3p": 53, "C 2p": 30, "N 2p": 7, "O 2p": 6, "Zn 3d": 2, "H 1s": 1, "the rest": 2}, "shares_within_0.3_eV_of_the_conduction_band_bottom_percent": {"C 2p": 85, "Cl 3p": 3, "H 1s": 1, "N 2p": 1, "O 2p": 1, "the rest": 9}, "shares_of_the_highest_filled_state_percent": {"Cl 3p": 50, "C 2p": 39, "N 2p": 5, "O 2p": 2, "Zn 3d": 1, "H 1s": 1, "the rest": 1}, "shares_of_the_lowest_empty_state_percent": {"C 2p": 85, "Cl 3p": 2, "H 1s": 1, "the rest": 11}}, "ground_state": {"method": "r²SCAN+rVV10", "program": "our DFT code", "energy_above_hull_meV_per_atom": 336, "magnetic_order": "none"}, "run_times": {"this_property": ["Our DFT code, r²SCAN+rVV10 single point with density of states (63 atoms, 75 k-points, 484-point k-mesh for the density of states): 9.5 min on 16 vCPUs (Intel Xeon)."]}}